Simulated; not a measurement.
{"formula": "CeFe2Ge2", "space_group": "I4/mmm", "property": "magnetic ordering temperature, exchange couplings and magnons", "method": {"name": "r²SCAN linear response, with a classical Monte Carlo", "program": "The DFT code and UppASD 6.0.2"}, "notes": ["These values belong to the calculated collinear order, which may well not be the real one, and another order would have others.", "The spins are turned slightly, with all the electrons free to relax, and the energy is mapped on E = −Σ J e·e over pairs of unit vectors, so a positive J favours parallel spins.", "The response is on a k-mesh of 1,125 points, with 62 empty bands and a smearing of 0.1 eV.", "The Curie–Weiss temperature is much rougher than an ordering temperature, and can have the wrong sign where couplings compete.", "The remaining notes are on the crystal's structure and ground state.", "r²SCAN leaves the 4f electron of trivalent Ce at the Fermi level, which can make an insulator a metal. A partly filled 4f shell has several states in r²SCAN, and a calculation can end in one that is up to 0.1 eV per atom above the lowest. r²SCAN puts the magnetic metals Cr, Fe and Co too low in energy beside many of their compounds, so one that has been made can seem unstable, most of all where that element is among its competing phases.", "r²SCAN can give a metal moments that are too large, or that the real one lacks, and can choose the wrong order."], "caution": "Some of these results are doubtful; see the notes after them.", "values": {"curie_temperature_K": null}, "structure": {"cell": {"a": 3.998, "c": 11.011}, "sites": [["Ce", "2a", 0, 0, 0], ["Fe", "4d", 0, 0.5, 0.25], ["Ge", "4e", 0, 0, 0.3825]], "relaxed_in": "r²SCAN", "starting_structure": "a calculated one from the Materials Project"}, "ground_state": {"method": "r²SCAN", "program": "dft", "energy_above_hull_meV_per_atom": 2, "magnetic_order": "ferromagnetic"}, "notes_on_the_results": {"notes": ["Because of the f moments of Ce, none of the figures below is given as a value.", "In this calculation it is a metal. Its spins are Fe 3.10 μB, with what they induce around them. The moment on Ce (0.77 μB) counts as induced, and not as a spin. Spin–orbit coupling is left out, and the functional describes the f moments of Ce badly, so what follows may be far from the truth.", "The chief couplings in meV, each with the first atom's number of such neighbours: Fe–Fe +89.1 (4 at 2.83 Å), +3.5 (4 at 4.00 Å), −4.4 (2 at 5.51 Å), +2.3 (4 at 5.65 Å), −2.8 (8 at 6.19 Å), +5.4 (8 at 6.80 Å).", "All of one atom's couplings add up to: Fe +385 meV. The model fades them out between 7 and 14 Å, and each sum is of the faded ones, though the chief couplings are given whole.", "In the model this order is stable against every small turn, so no spiral, canting or other order lies lower.", "In a classical Monte Carlo (UppASD) it orders at 857 K, against 1490 K in mean field. The Curie–Weiss temperature is +1490 K.", "Magnons, by UppASD's linear spin-wave theory without anisotropy: their band is 505 meV wide, and the stiffness D of ħω = Dq² is 310 meV Å², the geometric mean of three principal values that run from 110 to 530. That is an exchange stiffness A of 8.8 pJ/m. The higher magnons would be broadened by the electrons' spin flips."]}, "run_times": {"this_property": ["r²SCAN single point (5 atoms, 200 k-points, spin-polarised, light settings): 18 s on 4 vCPUs (AMD EPYC).", "r²SCAN single point with exchange couplings (5 atoms, 1,125 k-points, spin-polarised): 9.2 min on 16 vCPUs (AMD EPYC).", "UppASD, classical Heisenberg Monte Carlo temperature scan with the model's ground state and spin waves (2 spins and 264 couplings per cell, supercells of some thousands of spins): 24 s on 16 vCPUs (AMD EPYC).", "Together these used 2.6 vCPU-hours."]}}